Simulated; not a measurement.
{"formula": "ScTi2Zn3", "space_group": "P4/mmm", "property": "a calculation that gave no result", "of": {"calculation": "magnetocrystalline anisotropy", "settings": {"functional": "r2SCAN", "self-consistent": false}}, "method": {"name": "magnetocrystalline anisotropy, for the crystal as relaxed in r²SCAN", "program": "dft"}, "notes": ["The remaining notes are on the crystal's structure and ground state.", "r²SCAN can give a metal moments that are too large, or that the real one lacks, and can choose the wrong order."], "caution": "The crystal's structure or ground state is in some doubt; see the notes after the results.", "structure": {"cell": {"a": 3.223, "c": 9.448}, "sites": [["Sc", "1a", 0, 0, 0], ["Ti", "2g", 0, 0, 0.3422], ["Zn", "1d", 0.5, 0.5, 0.5], ["Zn", "2h", 0.5, 0.5, 0.1827]], "relaxed_in": "r²SCAN", "starting_structure": "a calculated one from the Alexandria database"}, "ground_state": {"method": "r²SCAN", "program": "dft", "energy_above_hull_meV_per_atom": 30, "magnetic_order": "antiferromagnetic"}, "notes_on_the_results": {"notes": ["The anisotropy is not settled, since the spins' response to spin–orbit coupling could not be solved.", "The remaining notes are on the crystal's structure and ground state.", "In its magnetic order, a distortion strains the crystal by up to 0.8%, which is averaged out in the structure that is given."]}, "run_times": {"this_calculation": ["r²SCAN single point with force-theorem magnetic anisotropy, stopped by an error (12 atoms, 200 k-points, spin-polarised): 62 s on 16 vCPUs (AMD EPYC)."]}}